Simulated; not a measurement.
{"formula": "PdGa", "space_group": "P2_13", "property": "relaxed structure and ground state", "method": {"name": "PBEsol", "program": "VASP 6.6.1", "in_general": "The crystal is relaxed with density functional theory in VASP, a plane-wave PAW code, using PBEsol, a GGA functional, with spin. DFT starts from a learned potential's guess (PET-MAD or PET-OMat) where that lies near the starting structure, and from the starting structure too where the guess goes far. A few collinear magnetic orders are tried wherever a moment survives, and the relaxation keeps the starting symmetry unless such an order lowers it. All this is at 0 K, for perfectly ordered crystals, without zero-point energy, spin–orbit coupling, a Hubbard U or long-range dispersion forces. VASP gives the energies, forces and stresses, and our own optimiser moves the atoms and the cell, with the stress corrected for the finite cutoff."}, "structure": {"cell": {"a": 4.881}, "sites": [["Pd", "4a", 0.3576, 0.3576, 0.3576], ["Ga", "4a", 0.6567, 0.6567, 0.6567]], "relaxed_in": "PBEsol", "starting_structure": "a measured one from the Crystallography Open Database", "before_relaxation": {"space_group": "P2_13", "cell": {"a": 4.897}, "sites": [["Pd", "4a", 0.3576, 0.3576, 0.3576], ["Ga", "4a", 0.657, 0.657, 0.657]]}}, "values": {"volume_Å3_per_atom": 14.54, "density_g_per_cm3": 10.06, "formation_energy_eV_per_atom": -0.699, "band_gap_eV": 0.0, "magnetic_order": "none"}, "measured": ["Measured at 295 K: a = 4.897 Å (Armbrüster et al., Zeitschrift für Kristallographie - New Crystal Structures 225, 617, 2010; COD 8103055). The relaxed volume is 1.0% smaller. In the measured cell, the relaxed fractional coordinates put every atom within 0.01 Å of its measured place."], "notes_on_the_results": {"notes": ["Relaxed PdGa: space group P2_13, 8 atoms in the primitive cell, 14.54 Å³ per atom, 10.06 g/cm³", "Neighbours: Pd has 7 Ga (1 at 2.53, 3 at 2.57 and 3 at 2.70 Å) and 6 Pd at 3.00 Å. Ga has 7 Pd (1 at 2.53, 3 at 2.57 and 3 at 2.70 Å) and 6 Ga at 3.02 Å.", "Formation energy: −0.699 eV per atom, from fcc Pd (space group Fm-3m, ferromagnetic in PBEsol, unlike the real metal) and α-Ga (space group Cmce).", "Magnetism: no moments. No lower state came from starting with parallel spins.", "Band gap (PBEsol): none, so it is a metal. Its electrons could fill whole bands, but these overlap the next by at least 1.48 eV. The density of states at the Fermi level, averaged over about 0.1 eV, is 0.26 per eV per atom."]}, "run_times": {"this_calculation": ["VASP, PBEsol single point, 4 runs (8 atoms): from 17 s (250 k-points, light settings) to 38 s (250 k-points, spin-polarised, light settings) on 16 vCPUs, summing to 2.0 min.", "The learned potential PET-OMat, finite-difference Hessian to precondition DFT's relaxation (8 atoms): 11 s on 4 vCPUs (AMD EPYC).", "VASP, PBEsol relaxation (8 atoms, 250 k-points, 3 steps): 74 s on 16 vCPUs (AMD EPYC).", "VASP, PBEsol single point with band energies (8 atoms, 432 k-points, bands at 69 k-points): 60 s on 16 vCPUs (AMD EPYC).", "Together these used 68 vCPU-minutes."]}}